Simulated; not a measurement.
{"material": "monolayer WSi₂N₄ on TiTe₂", "family": "contacts to monolayer semiconductors", "design": {"channel": "WSi2N4", "contact": "TiTe2", "face": null}, "system": "monolayer WSi₂N₄ on TiTe₂", "channel": "WSi₂N₄", "contact": "TiTe₂", "contact_structure": "1T", "contact_face": "(0001)", "method": "One unstrained sheet on a slab of the contact, relaxed in r²SCAN+rVV10 by our DFT code, with 0.1 eV of Gaussian smearing, from a structure that the learned potential PET-MAD had chosen and relaxed. The free sheet's HSE06 band edges, with spin–orbit shifts from r²SCAN in VASP, are placed by the electrostatic potential at the sheet's innermost atoms. The values are the cells' weighted mean.", "check_against_measurements": {"summary": "Against published spectra of 18 monolayers on clean conductors (such as those of Bruix et al.), hole barriers were 0.20 eV off (root mean square, and 0.64 at worst), and the change from one channel to another 0.13 eV off, while three monolayer transistors' electron barriers (Xing et al. and Liu et al.) were 0.16 to 0.63 eV under the calculated ones. The change from one contact to another is much less sure: in those spectra it was 0.23 eV off, no better than predicting no change (0.20), and in devices, mostly of thicker flakes that were calculated as one sheet, it was 0.34 eV off against 0.42, a gain that rests on one laboratory's series, with only 5 of 14 large calculated changes measured at half their size or more. One more measured contact gave no result, as its relaxation didn't settle. A later comparison, with one spectrum each of MoSSe, WSSe, PtTe₂, phosphorene, arsenene and PbI₂ (such as that of Sakano et al.), was worse: their hole barriers were 0.38 eV off (0.73 for phosphorene), and a change of channel 0.41 eV, against 0.73 for predicting none. Beyond those, only the dichalcogenides of Mo and W, PtSe₂, InSe and GaSe were compared. The other properties, the metallic compounds and most of the other contacts weren't.", "properties": {"electron barrier": {"bar": "missed, with an error of 0.23 eV in a change of contact in spectra, against 0.20 for predicting no change, though it met the bar in devices and, over all the spectra, for a change of channel", "least_change_taken_as_resolved": "0.45 eV"}, "hole barrier": {"bar": "missed, with an error of 0.23 eV in a change of contact in spectra, against 0.20 for predicting no change, though it met the bar in devices and, over all the spectra, for a change of channel", "least_change_taken_as_resolved": "0.45 eV"}}, "failed": {"a barrier's change between two contacts, against spectra": "an error in a change of 0.23 eV, against a bar of 0.40 and 0.20 for predicting no change, though it beat that against devices"}}, "limits": "This is an ideal, clean and static contact to an undoped sheet, unlike a metal that is evaporated straight onto one. The free sheet's edges are moved rigidly, which leaves out the contact's screening of the gap and the mixing of their states. Barriers read from transistors can be far lower. Only pure Fe, Co and Ni have spin, and no charge density wave is looked for, though a contact's free top layer can relax into one. The sheet can shift one thin slab's work function by up to about 0.3 eV.", "definitions": "The electron barrier is the sheet's conduction edge less the Fermi level, and the hole barrier the Fermi level less its valence edge. The spacing is between the two facing planes of atoms. The work of separation parts the two without letting either relax.", "free_sheet": {"structure": "MoSi₂N₄ type (α₁)", "lattice_A": [2.892, 2.892], "ionisation_energy_eV": 5.548, "electron_affinity_eV": 2.854}, "values": {"electron_barrier_eV": 1.996, "hole_barrier_eV": 0.698, "work_function_of_slab_underside_eV": 5.025, "vacuum_level_change_on_adding_sheet_eV": -0.168, "rigid_work_of_separation_J_per_m2": 0.28, "spacing_between_outer_planes_A": 3.572}, "cells": [{"contact_thickness": "2 layers", "contact_strains": [0.0006, 0.0006], "area_A2": 86.91, "weight": 1, "values": {"electron_barrier_eV": 1.996, "hole_barrier_eV": 0.698, "work_function_of_slab_underside_eV": 5.025, "vacuum_level_change_on_adding_sheet_eV": -0.168, "rigid_work_of_separation_J_per_m2": 0.28, "spacing_between_outer_planes_A": 3.572}, "largest_force_eV_per_A": 0.032, "structure_from_learned_potential": {"cell_A": [[0.0, 10.018, 0.0], [-8.676, -5.009, 0.0], [0.0, 0.0, 34.717]], "symbols": ["W", "N", "Si", "N", "N", "Si", "N", "W", "N", "Si", "N", "N", "Si", "N", "W", "N", "Si", "N", "N", "Si", "N", "W", "N", "Si", "N", "N", "Si", "N", "W", "N", "Si", "N", "N", "Si", "N", "W", "N", "Si", "N", "N", "Si", "N", "W", "N", "Si", "N", "N", "Si", "N", "W", "N", "Si", "N", "N", "Si", "N", "W", "N", "Si", "N", "N", "Si", "N", "W", "N", "Si", "N", "N", "Si", "N", "W", "N", "Si", "N", "N", "Si", "N", "W", "N", "Si", "N", "N", "Si", "N", "Te", "Te", "Te", "Te", "Te", "Te", "Te", "Ti", "Ti", "Ti", "Ti", "Ti", "Ti", "Ti", "Te", "Te", "Te", "Te", "Te", "Te", "Te", "Te", "Te", "Te", "Te", "Te", "Te", "Te", "Ti", "Ti", "Ti", "Ti", "Ti", "Ti", "Ti", "Te", "Te", "Te", "Te", "Te", "Te", "Te"], "positions_A": [[-8.295, -2.848, 24.215], [-8.296, -1.178, 25.484], [-8.297, -1.181, 27.209], [-6.85, -2.015, 27.717], [-8.296, -1.178, 22.948], [-8.296, -1.178, 21.221], [-6.851, -2.011, 20.726], [-5.403, -2.847, 24.213], [-5.404, -1.178, 25.482], [-5.405, -1.181, 27.208], [-3.958, -2.015, 27.716], [-5.403, -1.178, 22.943], [-5.402, -1.177, 21.213], [-3.956, -2.011, 20.712], [-6.849, -0.343, 24.212], [-6.85, 1.326, 25.481], [-6.851, 1.324, 27.207], [-5.404, 0.49, 27.716], [-6.85, 1.326, 22.939], [-6.848, 1.327, 21.206], [-5.403, 0.491, 20.709], [-8.295, 2.16, 24.211], [-8.296, 3.829, 25.482], [-8.296, 3.828, 27.208], [-6.85, 2.994, 27.716], [-8.295, 3.829, 22.943], [-8.292, 3.83, 21.213], [-6.848, 2.998, 20.709], [-3.957, -0.343, 24.211], [-3.959, 1.326, 25.481], [-3.959, 1.324, 27.207], [-2.513, 0.489, 27.716], [-3.958, 1.326, 22.939], [-3.955, 1.325, 21.206], [-2.505, 0.49, 20.717], [-5.403, 2.161, 24.209], [-5.404, 3.83, 25.481], [-5.405, 3.828, 27.207], [-3.959, 2.994, 27.716], [-5.403, 3.83, 22.939], [-5.401, 3.832, 21.206], [-3.954, 2.995, 20.71], [-6.849, 4.664, 24.212], [-6.85, 6.334, 25.484], [-6.851, 6.332, 27.209], [-5.404, 5.498, 27.716], [-6.848, 6.335, 22.948], [-6.846, 6.337, 21.221], [-5.402, 5.505, 20.717], [-1.065, -0.345, 24.213], [-1.067, 1.325, 25.484], [-1.067, 1.323, 27.209], [0.379, 0.489, 27.717], [-1.066, 1.325, 22.949], [-1.063, 1.324, 21.222], [0.385, 0.494, 20.726], [-2.513, 2.16, 24.212], [-2.514, 3.83, 25.482], [-2.513, 3.828, 27.208], [-1.067, 2.994, 27.717], [-2.513, 3.831, 22.944], [-2.511, 3.83, 21.214], [-1.063, 2.993, 20.727], [-3.958, 4.665, 24.211], [-3.958, 6.334, 25.482], [-3.959, 6.332, 27.208], [-2.512, 5.498, 27.716], [-3.957, 6.336, 22.943], [-3.955, 6.337, 21.213], [-2.511, 5.499, 20.713], [-1.067, 4.665, 24.214], [-1.067, 6.335, 25.482], [-1.067, 6.332, 27.208], [0.38, 5.498, 27.716], [-1.067, 6.335, 22.943], [-1.066, 6.335, 21.213], [0.378, 5.498, 20.717], [-2.512, 7.17, 24.213], [-2.513, 8.839, 25.482], [-2.513, 8.837, 27.208], [-1.067, 8.003, 27.716], [-2.511, 8.838, 22.943], [-2.508, 8.838, 21.213], [-1.062, 8.005, 20.713], [-0.013, -0.001, 17.162], [-1.244, 3.593, 17.162], [-3.727, 0.729, 17.164], [-6.192, -2.146, 17.162], [-2.484, 7.161, 17.173], [-4.968, 4.292, 17.164], [-7.432, 1.435, 17.164], [-1.661, 1.43, 15.462], [-2.904, 5.008, 15.461], [-5.377, 2.14, 15.448], [-7.85, -0.724, 15.463], [-4.131, -1.435, 15.46], [-6.621, 5.714, 15.463], [-0.421, 7.857, 15.462], [-2.068, -0.713, 13.742], [-3.306, 2.868, 13.738], [-5.785, -0.002, 13.737], [-8.266, -2.86, 13.743], [-4.549, 6.442, 13.742], [-7.031, 3.58, 13.738], [-0.829, 5.725, 13.742], [0.0, 0.0, 10.429], [-1.239, 3.578, 10.429], [-3.718, 0.716, 10.429], [-6.197, -2.147, 10.429], [-2.479, 7.156, 10.429], [-4.958, 4.293, 10.429], [-7.436, 1.431, 10.429], [-1.652, 1.431, 8.718], [-2.892, 5.009, 8.718], [-5.371, 2.147, 8.718], [-7.849, -0.716, 8.718], [-4.131, -1.431, 8.718], [-6.61, 5.724, 8.718], [-0.413, 7.871, 8.718], [-2.066, -0.716, 7.0], [-3.305, 2.862, 7.0], [-5.784, 0.0, 7.0], [-8.262, -2.862, 7.0], [-4.544, 6.44, 7.0], [-7.023, 3.578, 7.0], [-0.826, 5.724, 7.0]]}, "structure_after_dft": {"cell_A": [[0.0, 10.018, 0.0], [-8.676, -5.009, 0.0], [0.0, 0.0, 34.717]], "symbols": ["W", "N", "Si", "N", "N", "Si", "N", "W", "N", "Si", "N", "N", "Si", "N", "W", "N", "Si", "N", "N", "Si", "N", "W", "N", "Si", "N", "N", "Si", "N", "W", "N", "Si", "N", "N", "Si", "N", "W", "N", "Si", "N", "N", "Si", "N", "W", "N", "Si", "N", "N", "Si", "N", "W", "N", "Si", "N", "N", "Si", "N", "W", "N", "Si", "N", "N", "Si", "N", "W", "N", "Si", "N", "N", "Si", "N", "W", "N", "Si", "N", "N", "Si", "N", "W", "N", "Si", "N", "N", "Si", "N", "Te", "Te", "Te", "Te", "Te", "Te", "Te", "Ti", "Ti", "Ti", "Ti", "Ti", "Ti", "Ti", "Te", "Te", "Te", "Te", "Te", "Te", "Te", "Te", "Te", "Te", "Te", "Te", "Te", "Te", "Ti", "Ti", "Ti", "Ti", "Ti", "Ti", "Ti", "Te", "Te", "Te", "Te", "Te", "Te", "Te"], "positions_A": [[-8.304, -2.858, 24.2], [-8.304, -1.188, 25.45], [-8.304, -1.188, 27.184], [-6.858, -2.023, 27.678], [-8.304, -1.188, 22.95], [-8.305, -1.189, 21.219], [-6.86, -2.023, 20.729], [-5.411, -2.858, 24.198], [-5.412, -1.188, 25.449], [-5.412, -1.188, 27.183], [-3.966, -2.023, 27.677], [-5.411, -1.188, 22.946], [-5.412, -1.188, 21.213], [-3.967, -2.022, 20.718], [-6.858, -0.353, 24.198], [-6.858, 1.316, 25.448], [-6.858, 1.316, 27.182], [-5.412, 0.481, 27.676], [-6.858, 1.316, 22.944], [-6.859, 1.316, 21.209], [-5.413, 0.48, 20.716], [-8.304, 2.15, 24.197], [-8.304, 3.82, 25.449], [-8.304, 3.82, 27.183], [-6.858, 2.986, 27.676], [-8.304, 3.82, 22.947], [-8.303, 3.82, 21.213], [-6.858, 2.987, 20.716], [-3.966, -0.354, 24.197], [-3.967, 1.316, 25.448], [-3.966, 1.316, 27.182], [-2.521, 0.481, 27.677], [-3.966, 1.316, 22.944], [-3.966, 1.315, 21.209], [-2.517, 0.48, 20.722], [-5.412, 2.151, 24.196], [-5.412, 3.82, 25.448], [-5.412, 3.82, 27.182], [-3.966, 2.986, 27.676], [-5.412, 3.821, 22.944], [-5.412, 3.821, 21.209], [-3.965, 2.985, 20.716], [-6.858, 4.655, 24.198], [-6.857, 6.324, 25.45], [-6.858, 6.325, 27.184], [-5.412, 5.49, 27.677], [-6.857, 6.325, 22.95], [-6.858, 6.326, 21.219], [-5.413, 5.493, 20.721], [-1.074, -0.354, 24.199], [-1.075, 1.316, 25.45], [-1.074, 1.316, 27.184], [0.372, 0.481, 27.678], [-1.074, 1.315, 22.951], [-1.073, 1.315, 21.219], [0.373, 0.483, 20.73], [-2.521, 2.151, 24.198], [-2.521, 3.82, 25.449], [-2.52, 3.82, 27.183], [-1.074, 2.986, 27.678], [-2.521, 3.82, 22.947], [-2.521, 3.82, 21.213], [-1.074, 2.983, 20.73], [-3.966, 4.655, 24.197], [-3.966, 6.325, 25.449], [-3.966, 6.325, 27.183], [-2.52, 5.49, 27.677], [-3.966, 6.325, 22.945], [-3.966, 6.326, 21.212], [-2.521, 5.488, 20.718], [-1.075, 4.655, 24.199], [-1.074, 6.325, 25.449], [-1.074, 6.325, 27.183], [0.372, 5.49, 27.677], [-1.075, 6.324, 22.946], [-1.075, 6.324, 21.212], [0.369, 5.487, 20.721], [-2.52, 7.16, 24.197], [-2.52, 8.829, 25.449], [-2.52, 8.829, 27.183], [-1.074, 7.995, 27.677], [-2.52, 8.829, 22.946], [-2.519, 8.828, 21.212], [-1.073, 7.994, 20.718], [-0.008, -0.007, 17.147], [-1.245, 3.585, 17.146], [-3.724, 0.718, 17.151], [-6.192, -2.148, 17.147], [-2.483, 7.155, 17.151], [-4.963, 4.29, 17.151], [-7.436, 1.43, 17.151], [-1.656, 1.433, 15.446], [-2.899, 5.011, 15.441], [-5.374, 2.146, 15.44], [-7.85, -0.717, 15.446], [-4.13, -1.43, 15.441], [-6.615, 5.722, 15.446], [-0.417, 7.866, 15.442], [-2.068, -0.715, 13.751], [-3.308, 2.862, 13.751], [-5.787, -0.001, 13.751], [-8.266, -2.863, 13.755], [-4.55, 6.44, 13.751], [-7.027, 3.577, 13.751], [-0.829, 5.722, 13.751], [0.0, 0.0, 10.473], [-1.239, 3.578, 10.473], [-3.718, 0.716, 10.473], [-6.197, -2.147, 10.473], [-2.479, 7.156, 10.473], [-4.958, 4.293, 10.473], [-7.436, 1.431, 10.473], [-1.652, 1.431, 8.783], [-2.892, 5.009, 8.783], [-5.371, 2.147, 8.783], [-7.849, -0.716, 8.783], [-4.131, -1.431, 8.783], [-6.61, 5.724, 8.783], [-0.413, 7.871, 8.783], [-2.066, -0.716, 7.075], [-3.305, 2.862, 7.075], [-5.784, 0.0, 7.075], [-8.262, -2.862, 7.075], [-4.544, 6.44, 7.075], [-7.023, 3.578, 7.075], [-0.826, 5.724, 7.075]]}}], "run_times": ["starting structure from the learned potential PET-MAD (126 atoms): 55 s on 16 vCPUs (Intel Xeon).", "r²SCAN+rVV10 relaxation in our DFT code (126 atoms): 240 s on 60 vCPUs (AMD EPYC).", "r²SCAN+rVV10 single point in our DFT code (126 atoms): 213 s on 60 vCPUs (AMD EPYC).", "r²SCAN+rVV10 single points on the whole and its two parts in our DFT code (126 atoms): 101 s on 60 vCPUs (AMD EPYC)."]}